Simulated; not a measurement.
{"formula": "In3Al5O12", "space_group": "Ia-3d", "property": "band gap under pressure", "method": {"name": "r²SCAN, from cells of slightly less and more volume with the shape and atoms relaxed, at 0 K", "program": "dft", "known_error": "In our tests of r²SCAN on nine mostly stiff crystals without moments, the gap's dE/d ln V was on average 1.0 eV from the measured one and its dE/dP 7 meV per GPa, though a soft crystal's error per GPa can be many times that."}, "notes": ["The remaining notes are on the crystal's structure and ground state.", "The gap in r²SCAN is typically 20 to 30% too narrow, by our tests."], "structure": {"cell": {"a": 11.834}, "sites": [["In", "24c", 0.125, 0, 0.25], ["Al", "16a", 0, 0, 0], ["Al", "24d", 0.375, 0, 0.25], ["O", "96h", 0.0287, 0.0521, 0.6499]], "relaxed_in": "r²SCAN", "starting_structure": "a calculated one from the Alexandria database"}, "values": {"gap_slope_with_pressure_meV_per_GPa": 45.0, "gap_slope_with_log_volume_eV": -8.3, "least_direct_gap_slope_with_log_volume_eV": -8.48, "hydrostatic_bulk_modulus_GPa": 184}, "ground_state": {"method": "r²SCAN", "program": "dft", "energy_above_hull_meV_per_atom": 48, "band_gap_eV": 3.26, "magnetic_order": "none"}, "notes_on_the_results": {"notes": ["With 2% less and more volume (steps of 0.02 in ln V), and the shape and atoms relaxed, the pressure changes by +3.87 and −3.51 GPa, which is a bulk modulus of 184 GPa.", "The r²SCAN gap changes by +168 meV when squeezed and by −164 meV when stretched, so dE/d ln V is −8.30 eV and dE/dP is 45.0 meV per GPa.", "The least direct gap changes by +171 meV when squeezed and by −168 meV when stretched, so its dE/d ln V is −8.48 eV and its dE/dP is 46.0 meV per GPa."]}, "run_times": {"this_property": ["r²SCAN relaxation in a fixed cell, 3 runs (80 atoms, 4×4×4 k-mesh): from 22 s (1 step) to 43 s (4 steps) on 16 vCPUs (AMD EPYC), summing to 1.8 min.", "r²SCAN single point with band energies, 6 runs (80 atoms, 3×3×3 k-mesh, bands at 18 k-points): 16 to 20 s each on 16 vCPUs (AMD EPYC), summing to 1.9 min.", "Together these used 58 vCPU-minutes."]}}